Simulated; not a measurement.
{"formula": "CaNi2AsN", "space_group": "Cmcm", "property": "relaxed structure and formation energy", "method": {"name": "r²SCAN", "program": "dft", "known_error": "On magnetic metals in our tests, it missed measured formation enthalpies by 0.08 eV per atom and volumes by 2% on average. Its competing phases and elements may have used any of our builds. Put on one zero, their energies agreed within 0.13 meV per atom in nine of ten, but about one magnetic run in fifty ended in another state."}, "notes": ["A learned potential took the relaxation's first steps, and DFT finished it. No distortion of lower symmetry was looked for, except any that an order of spins or orbitals brings, so the crystal may be unstable against one.", "The hull is built from a list of measured and predicted phases of these elements, in the same method. Most of those were relaxed by a learned potential and then loosely by DFT, which in a few left the potential's cell as it was.", "In our tests the cohesive energies of 22 transition metals missed by 0.4 eV per atom on average, and a compound carries its elements' errors in proportion.", "The states at the Fermi level are averaged over about 0.1 eV.", "Our list of phases has no other structure of this formula, so none was compared.", "r²SCAN can give a metal moments that are too large, or that the real one lacks, and can choose the wrong order."], "caution": "Some of these results are doubtful; see the notes after them.", "values": {"formation_energy_eV_per_atom": -0.592, "energy_above_hull_meV_per_atom": 30, "cohesive_energy_eV_per_atom": 4.4, "band_gap_eV": 0.0, "states_at_fermi_level_per_eV_per_atom": 0.52, "unenhanced_sommerfeld_coefficient_mJ_per_K2_per_mol_of_atoms": 1.23, "density_g_per_cm3": 5.97, "volume_Å3_per_atom": 13.7, "magnetic_order": "antiferromagnetic", "kind_of_order_is_decided_in_this_method": true, "net_moment_μB_per_formula_unit": 0.0, "dimensions_of_bonding": 3, "is_polar": false, "nearest_neighbours_Å": {"Ni–N": 1.81, "Ni–As": 2.36, "Ca–N": 2.51}, "neighbours": {"Ca": "4 N at 2.51 Å, 3 As (1 at 3.02 and 2 at 3.15 Å) and 8 Ni (4 at 3.07 and 4 at 3.13 Å)", "Ni": "1 N at 1.81 Å, 3 As (1 at 2.36 and 2 at 2.40 Å) and 1 Ni at 2.64 Å [NiNAs₃ tetrahedron, angles 99 to 117°]", "As": "6 Ni (2 at 2.36 and 4 at 2.40 Å) and 3 Ca (1 at 3.02 and 2 at 3.15 Å)", "N": "2 Ni at 1.81 Å (180° apart) and 4 Ca at 2.51 Å"}, "shortest_distances_of_other_pairs_Å": {"Ca–Ca": 3.46}, "lowest_mixture_of_other_formulas": [{"formula": "CaNi5As3", "space_group": "Cmcm", "share_of_atoms": 0.45, "formation_energy_eV_per_atom": -0.536, "structure_is_by_analogy": true}, {"formula": "CaNiN", "space_group": "P4_2/mmc", "share_of_atoms": 0.3, "formation_energy_eV_per_atom": -0.76, "structure_is_from": "the Materials Project"}, {"formula": "CaNiAsN", "space_group": "P4/nmm", "share_of_atoms": 0.2, "formation_energy_eV_per_atom": -0.764, "structure_is_by_analogy": true}, {"formula": "N2", "space_group": "Pa-3", "share_of_atoms": 0.05, "formation_energy_eV_per_atom": -0.016, "structure_is_from": "the Materials Project"}], "energy_above_that_mixture_meV_per_atom": 30}, "structure": {"cell": {"a": 3.65, "b": 11.163, "c": 6.725}, "sites": [["Ca", "4c", 0, 0.4642, 0.25], ["Ni", "8f", 0, 0.1592, 0.0539], ["As", "4c", 0, 0.7345, 0.25], ["N", "4a", 0, 0, 0]], "relaxed_in": "r²SCAN", "before_relaxation": {"source": "a calculated one from the Alexandria database", "space_group": "Cmcm", "cell": {"a": 3.596, "b": 11.296, "c": 6.84}, "sites": [["Ca", "4c", 0, 0.4686, 0.25], ["Ni", "8f", 0, 0.1605, 0.048], ["As", "4c", 0, 0.7349, 0.25], ["N", "4a", 0, 0, 0]]}}, "notes_on_the_results": {"notes": ["Through its 3 As and 4 N, Ca shares faces with 2 Ca, edges with 2 Ca and 10 Ni, and corners with 8 Ca and 6 Ni. Through its 3 As and 1 N, Ni shares edges with 5 Ca and 3 Ni, and corners with 3 Ca and 10 Ni (Ni–N/As–Ni 99 to 180°).", "The formation energy is relative to fcc Ca, ferromagnetic fcc Ni, black As (not its usual form) and N₂ molecules.", "In its magnetic order, a distortion strains the crystal by up to 0.2% and shifts atoms by up to 0.02 Å, which is averaged out in the structure that is given."]}, "run_times": {"relaxation_and_ground_state": ["The learned potential PET-OMat, first guess at the structure, which DFT may not use (10 atoms): 9 s on 4 vCPUs (AMD EPYC).", "r²SCAN single point, 4 runs (10 atoms): from 12 s (240 k-points, light settings) to 20 s (240 k-points, spin-polarised, light settings) on 4 vCPUs (AMD EPYC), summing to 68 s.", "r²SCAN single point, 14 runs (spin-polarised): from 8 s (10 atoms, 240 k-points, light settings) to 42 s (20 atoms, 400 k-points) on 16 vCPUs (AMD EPYC), summing to 4.0 min.", "r²SCAN relaxation, 3 runs (spin-polarised): from 28 s (10 atoms, 800 k-points, 4 steps) to 40 s (10 atoms, 288 k-points, 10 steps) on 16 vCPUs (AMD EPYC), summing to 99 s.", "r²SCAN single point, 2 runs (10 atoms, 240 k-points, spin-polarised, light settings): 2.7 to 3.2 min each on 4 vCPUs (AMD EPYC).", "r²SCAN single point with band energies (20 atoms, 400 k-points, bands at 256 k-points, spin-polarised): 2.0 min on 16 vCPUs (AMD EPYC).", "Together these used 2.5 vCPU-hours."]}}